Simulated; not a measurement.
{"formula": "Sr2Mg3ZnSn4", "space_group": "P-4m2", "property": "orbital make-up of the electronic states", "method": {"name": "r²SCAN, with Löwdin's projections of the states", "program": "our DFT code", "known_error": "In our tests on 61 crystals, our DFT code and VASP agreed within 0.05 eV on a centre and 1 point on a share nine times in ten, but another choice of orbitals often changes a share by 10 to 60% of itself, and typically moves a centre by 0.1 eV, or by 0.3 for an early metal's d and 0.7 for a metal's p."}, "notes": ["Our DFT code projects the states on free atoms' orbitals, made orthogonal by Löwdin's method, and our own script averages over energy, so counts and shares are approximate.", "A shell's centre is the mean energy of the middle 80% of its filled states, over all its element's atoms, and its marks are the means around their 10% and 90% points. Its count includes its share of the bonds, so a formally empty shell has one too.", "In our tests against measurement (in arXiv:1505.05245 and arXiv:2007.11150), r²SCAN put the d states of Zn and Cd 1.6 to 3.2 eV too high.", "Energies are from the Fermi level, and states are counted down to −17 eV. A shell may have gaps between its marks, so its centre is a mean and needn't be a level. Weight in a distant band can pull a mark far out, and the centre too.", "Densities of states are of both spins, and are converged to about 5%, except beside narrow peaks and in dips. Those at the Fermi level are averaged over about 0.1 eV, so beside a steep edge they take in its tail.", "The rest of the states lies in shells that aren't named, such as most elements' outer s, or in no orbital, as between the atoms. Most metals' empty p shells aren't projected on, so their neighbours' counts and shares take in part of that weight.", "The empty d shell of Sr is projected on for the shares, and not for the counts.", "The d shell of Sr is wide enough to take in part of the neighbours' states, so its weight at the Fermi level can be too high.", "These states are calculated without spin–orbit coupling, which would split Sn 5p."], "values": {"filled_shells": {"Zn 3d": {"electrons_per_atom": 10.0, "centre_eV": -7.61, "lower_mark_eV": -8.0, "upper_mark_eV": -7.3}, "Sn 5s": {"electrons_per_atom": 1.7, "centre_eV": -7.49, "lower_mark_eV": -9.2, "upper_mark_eV": -3.4}, "Sn 5p": {"electrons_per_atom": 3.9, "centre_eV": -2.4, "lower_mark_eV": -5.0, "upper_mark_eV": -0.8}}, "states_at_the_fermi_level_per_eV_per_atom": 0.18, "mean_states_per_eV_per_atom_in_ranges_from_the_fermi_level": {"−1.5 to 0 eV": 0.36, "−0.3 to 0 eV": 0.13, "0 to 0.3 eV": 0.14, "0 to 1.5 eV": 0.33}, "shares_at_the_fermi_level_percent": {"Sn 5p": 73, "Sr 4d": 12, "Sn 5s": 6, "the rest": 8}, "states_at_the_fermi_level_per_eV_per_atom_of_its_element": {"Sr 4d": 0.11, "Zn 3d": 0.007, "Sn 5s": 0.027, "Sn 5p": 0.33}}, "structure": {"cell": {"a": 4.738, "c": 12.039}, "sites": [["Sr", "2g", 0, 0.5, 0.2428], ["Mg", "1a", 0, 0, 0], ["Mg", "2g", 0, 0.5, 0.639], ["Zn", "1b", 0.5, 0.5, 0], ["Sn", "1c", 0.5, 0.5, 0.5], ["Sn", "1d", 0, 0, 0.5], ["Sn", "2g", 0, 0.5, 0.8674]], "relaxed_in": "r²SCAN", "starting_structure": "a calculated one from the Alexandria database"}, "ground_state": {"method": "r²SCAN", "program": "our DFT code", "energy_above_hull_meV_per_atom": 56, "magnetic_order": "none"}, "notes_on_the_results": {"notes": ["Within 1.5 eV of the Fermi level the density of states, per eV and atom and averaged over about 0.1 eV, is highest (0.65) at +1.25 eV. Within 1.5 eV of the Fermi level it is lowest (0.13) at −0.15 eV."]}, "run_times": {"this_property": ["Our DFT code, r²SCAN single point with density of states, 2 runs (10 atoms, 192 k-points, 1,176-point k-mesh for the density of states): 35 to 36 s each on 16 vCPUs (AMD EPYC).", "Of these, the runs added for the analysis of the shells (methods run: r²SCAN) used 9.3 vCPU-minutes.", "Of these, the runs added for the analysis of the Fermi level (methods run: r²SCAN) used 9.6 vCPU-minutes.", "A calculation may also rest on runs that weren't added for it."]}}